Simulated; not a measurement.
{"formula": "Pt3Zn", "space_group": "Pm-3m", "property": "plasma frequency and Fermi velocity", "method": {"name": "r²SCAN", "program": "The DFT code and BoltzTraP2 26.3.1", "known_error": "In our tests on 28 metals, its plasma frequencies missed the measured ones by 13% in the median and were mostly too high, most of all in the magnets Fe and FeSn, at 1.7 and 2.6 times the measured."}, "notes": ["BoltzTraP2 interpolated the bands from 140 irreducible k-points. The sums over the Fermi surface are at 300 K, without spin–orbit coupling. The plasma frequency is Drude's, unscreened. All electrons are taken to have one mean free path λ, which isn't calculated. Correlations that make electrons heavier are left out."], "structure": {"cell": {"a": 3.895}, "sites": [["Pt", "3c", 0, 0.5, 0.5], ["Zn", "1a", 0, 0, 0]], "relaxed_in": "r²SCAN", "starting_structure": "a measured one from the Crystallography Open Database"}, "values": {"plasma_frequency_eV": 6.54, "rms_fermi_velocity_1e5_m_per_s": 5.1, "resistivity_times_mean_free_path_1e-16_ohm_m2": 6.74}, "ground_state": {"method": "r²SCAN", "program": "dft", "energy_above_hull_meV_per_atom": 0, "magnetic_order": "none"}, "run_times": {"this_property": ["r²SCAN single point with band energies, 3 runs (4 atoms, 686 k-points): from 4 s (bands at 60 k-points) to 11 s (bands at 320 k-points) on 4 vCPUs, summing to 22 s.", "BoltzTraP2, band interpolation and Boltzmann transport, 2 runs (4 atoms): 9 s (5 bands, 60 irreducible k-points) and 13 s (7 bands, 140 irreducible k-points) on 4 vCPUs (Intel Xeon).", "Together these used 2.9 vCPU-minutes."]}}